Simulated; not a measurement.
{"formula": "Zr2Ni", "space_group": "Pnma", "property": "plasma frequency and Fermi velocity", "method": {"name": "r²SCAN", "program": "The DFT code and BoltzTraP2 26.3.1", "known_error": "In our tests on 28 metals, its plasma frequencies missed the measured ones by 13% in the median and were mostly too high, most of all in the magnets Fe and FeSn, at 1.7 and 2.6 times the measured."}, "notes": ["BoltzTraP2 interpolated the bands from 400 irreducible k-points. The sums over the Fermi surface are at 300 K, without spin–orbit coupling. The plasma frequency is Drude's, unscreened. All electrons are taken to have one mean free path λ, which isn't calculated. Correlations that make electrons heavier are left out."], "values": {"plasma_frequency_eV": 2.41, "rms_fermi_velocity_1e5_m_per_s": 2.43, "resistivity_times_mean_free_path_1e-16_ohm_m2": 22.8, "lowest_plasma_frequency_eV": 2.25, "highest_plasma_frequency_eV": 2.64, "resistivity_times_mean_free_path_along_best_axis_1e-16_ohm_m2": 17.9, "resistivity_times_mean_free_path_along_worst_axis_1e-16_ohm_m2": 29.1}, "structure": {"cell": {"a": 6.979, "b": 4.423, "c": 7.394}, "sites": [["Zr", "4c", 0.0295, 0.25, 0.1625], ["Zr", "4c", 0.1466, 0.25, 0.5912], ["Ni", "4c", 0.2782, 0.25, 0.9117]], "relaxed_in": "r²SCAN", "starting_structure": "a calculated one from the Alexandria database"}, "ground_state": {"method": "r²SCAN", "program": "dft", "energy_above_hull_meV_per_atom": 34, "magnetic_order": "none"}, "notes_on_the_results": {"notes": ["The plasma frequency is 2.64 eV along b, 2.33 along a and 2.25 along c, with a root mean square of 2.41. On their own k-mesh, these sums have 0.72 states per eV and atom at the Fermi level.", "The resistivity times λ is 17.9 × 10⁻¹⁶ Ω m² along b, 24.1 along a and 29.1 along c, with a harmonic mean of 22.8.", "The remaining notes are on the crystal's structure and ground state.", "The crystal lies 34 meV per atom above another structure of this formula, a measured one (COD 1539772) in space group I4/mcm."]}, "run_times": {"this_property": ["r²SCAN single point with band energies, 5 runs (12 atoms, 192 k-points): from 15 s (bands at 168 k-points) to 67 s (bands at 400 k-points) on 16 vCPUs (Intel Xeon), summing to 2.8 min.", "BoltzTraP2, band interpolation and Boltzmann transport, 3 runs (12 atoms, 11 bands): from 3 s (69 irreducible k-points) to 3 s (400 irreducible k-points) on 4 vCPUs (AMD EPYC), summing to 9 s.", "Together these used 45 vCPU-minutes."]}}